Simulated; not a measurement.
{"formula": "Mg5(BO3)3F", "space_group": "Pnma", "property": "point defect", "of": {"defect": "interstitial F"}, "method": {"name": "HSE06 supercell at one k-point, with the atoms held where r²SCAN left them after a search in PBEsol, and corrected for its size", "program": "VASP 6.6.1, with our DFT code for the band gap and the permittivities, and pydefect 0.10.1 for the correction", "known_error": "This sort of defect wasn't checked systematically, but donors' levels deeper than 0.1 eV were 0.3 eV from measured ones on average, and anion vacancies' 0.5 eV."}, "notes": ["Charges from +1 to −1 were calculated, in a supercell of 144 atoms whose images lie 9.1 Å apart. There, at one mean-value k-point, away from Γ, VASP relaxed nine defect structures with PBEsol, and then, with r²SCAN, the best at each charge that the defect held. A relaxation stops, often at its first step in the second functional, once it is predicted to gain under 4 meV more in the first or 8 meV in the second, and that gain is counted. One that runs out of steps may have up to 50 meV left. The size correction (after Kumagai and Oba) uses a static permittivity of 6.5 to 7.2 by axis.", "Only its likeliest places were calculated, so a lower one may have been missed.", "The remaining notes are on the crystal's structure and ground state.", "The gap in r²SCAN is typically 20 to 30% too narrow, by our tests."], "caution": "Some of these results are doubtful; see the notes after them.", "structure": {"cell": {"a": 10.046, "b": 14.822, "c": 4.528}, "sites": [["Mg", "4c", 0.0808, 0.25, 0.0027], ["Mg", "8d", 0.1312, 0.0571, 0.4996], ["Mg", "8d", 0.1515, 0.6487, 0.4891], ["B", "4c", 0.2223, 0.25, 0.4538], ["B", "8d", 0.0743, 0.576, 0.0354], ["O", "4c", 0.2537, 0.25, 0.7486], ["O", "8d", 0.0079, 0.1352, 0.8112], ["O", "8d", 0.0542, 0.5546, 0.7431], ["O", "8d", 0.1845, 0.5455, 0.194], ["O", "8d", 0.2007, 0.171, 0.2975], ["F", "4c", 0.4427, 0.25, 0.1849]], "relaxed_in": "r²SCAN", "starting_structure": "a calculated one from the Materials Project"}, "values": {"stable_charges": null, "transition_levels": null}, "ground_state": {"method": "r²SCAN", "program": "our DFT code", "energy_above_hull_meV_per_atom": 0, "magnetic_order": "none"}, "notes_on_the_results": {"notes": ["VASP then ran HSE06 on three of the defect's structures and on the perfect cell, with the atoms held. Those are the states that were stable in r²SCAN or might become so, and the hybrid hasn't tested any other charge. The valence-band top is the perfect cell's highest level, moved by r²SCAN's step from its k-point to the true top, and the gap of 7.3 eV is HSE06's by our DFT code.", "Its levels in HSE06 aren't settled, since not every run finished soundly.", "Counting from the valence-band top, the study from r²SCAN's energies, in the same gap, has (+1/0) at 0.34 eV; (0/−1) at 2.00 eV.", "These further numbers aren't settled. By HSE06's own states, at 0 and −1, (0/−1) lies 1.81 eV above the valence-band top."]}, "run_times": {"this_property": ["Our DFT code, r²SCAN single point (72 atoms, 16 k-points): 11 s on 16 vCPUs (AMD EPYC).", "Our DFT code, HSE06 single point with band energies (72 atoms, 8 k-points, bands at 1 k-point): 3.1 min on 32 vCPUs (AMD EPYC).", "Our DFT code, r²SCAN single point with band energies (72 atoms, 32 k-points, bands at 4 k-points): 20 s on 16 vCPUs (AMD EPYC).", "Our DFT code, r²SCAN DFPT Γ-point phonons, permittivity and Born charges with their ground state (72 atoms, 16 k-points, further k-points of its own for the field's response): 5.1 min on 16 vCPUs (AMD EPYC).", "pydefect, finite-size charge corrections, 10 runs: 3 s each on 4 vCPUs (AMD EPYC), summing to 30 s.", "Its runs, timed or not, include those on the perfect crystal, and the semilocal search for the defect's structures."]}}